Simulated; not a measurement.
{"formula": "CsBa2Cr2F11", "space_group": "I4/mmm", "property": "surface energy and band edges", "of": {"face": "(1 0 1)", "termination": "half a plane of Cs, with 2 F at 0.79 Å beneath it as cut"}, "method": {"name": "r²SCAN+U (U = 1 eV on Cr) on a slab, with HSE06 for the band edges that are marked so", "program": "dft", "known_error": "Magnets with a gap are untested, and on ten faces of other crystals ionisation energies were on average 0.8 eV too low in r²SCAN and 0.4 eV off in HSE06, and up to 1.7 and 1.1 too low. No slab in those tests had a U."}, "notes": ["The slab was started in the crystal's magnetic order, and no other was tried at the face.", "The band edges are the crystal's own, and leave out the face's states in the gap.", "The moments are sizes, for each element's outermost atoms, however deep those lie. Each is within a sphere whose radius is about 0.4 of its atom's shortest bond, so a change in that bond at the face changes the value by that alone.", "The cut leaves half of one plane on each side, and a face that ends in a whole plane can have very different values.", "The cut breaks 12.2 Ba–F (2.77 to 3.01 Å) and 8.1 Cs–F (3.12 Å) bonds per nm², for the two new faces together.", "With a U, the d or f electrons at a face may have several states, and no other was sought.", "The slab is bare and stoichiometric. A learned potential (PET-OMat) chose its cut and starting positions, from which r²SCAN+U relaxed it, with its middle held. A reconstruction may have been missed.", "The remaining notes are on the crystal's structure and ground state.", "In our tests on five chlorides and bromides, the gap in r²SCAN with a U was up to 1.5 eV too narrow. We have tested no fluoride, whose gap may be several eV too narrow.", "r²SCAN+U can choose the wrong magnetic order, or give one to a crystal that really has none."], "structure": {"cell": {"a": 6.022, "c": 15.205}, "sites": [["Cs", "2a", 0, 0, 0], ["Ba", "4d", 0, 0.5, 0.25], ["Cr", "4e", 0, 0, 0.3736], ["F", "2b", 0, 0, 0.5], ["F", "4e", 0, 0, 0.2486], ["F", "16m", 0.2238, 0.2238, 0.3654]], "relaxed_in": "r²SCAN+U (U = 1 eV on Cr)", "starting_structure": "a measured one from the Crystallography Open Database", "slab": {"atoms": 96, "thickness_A": 16.8, "surface_cell": {"a": 8.71, "b": 12.04, "gamma": 69.8}}}, "values": {"surface_energy_J_per_m2": 0.39, "ionisation_energy_eV": 5.73, "electron_affinity_eV": 1.62, "ionisation_energy_hse06_eV": 6.9, "electron_affinity_hse06_eV": 1.01, "gap_at_face_eV": 3.91, "filled_surface_states_above_valence_top_eV": 0.2, "tensile_surface_stress_averaged_over_directions_N_per_m": -0.1, "outer_atoms_move_out_from_slab_middle_A": {"Cs": -0.47}, "moment_within_spheres_of_topmost_atoms_μB": {"Cr": 2.37}, "their_moment_within_spheres_in_the_crystal_μB": {"Cr": 2.39}}, "ground_state": {"method": "r²SCAN+U", "program": "dft", "energy_above_hull_meV_per_atom": 0, "magnetic_order": "antiferromagnetic"}, "run_times": {"this_property": ["The learned potential PET-OMat, first guess at the structure, which DFT may not use (16 atoms): 13 s on 4 vCPUs (AMD EPYC).", "The learned potential PET-OMat, screening and relaxations of candidate slabs, 3 runs (at most 96 atoms): from 1.9 min (1 face) to 8.9 min (12 faces) on 16 vCPUs (AMD EPYC), summing to 15 min.", "r²SCAN+U relaxation in a fixed cell, 3 runs (spin-polarised, cell with vacuum): from 27 s (32 atoms, 9 k-points, 5 steps) to 4.0 min (96 atoms, 4 k-points, 7 steps) on 16 vCPUs (AMD EPYC), summing to 5.5 min.", "r²SCAN+U single point, 4 runs (spin-polarised): from 17 s (32 atoms, 16 k-points, cell with vacuum) to 4.8 min (16 atoms, 765 k-points) on 16 vCPUs (AMD EPYC), summing to 6.4 min.", "r²SCAN+U single point, 2 runs (spin-polarised): 22 s (16 atoms, 4×4×4 k-mesh) and 2.2 min (32 atoms, 28 k-points) on 4 vCPUs (Intel Xeon).", "r²SCAN+U single point (96 atoms, 4 k-points, spin-polarised, cell with vacuum): 6 s on one H100 GPU.", "r²SCAN+U relaxation in a fixed cell, 5 runs (spin-polarised, cell with vacuum): from 43 s (48 atoms, 9 k-points, 4 steps) to 7.0 min (160 atoms, 4 k-points, 6 steps) on 16 vCPUs (AMD EPYC), summing to 15 min.", "r²SCAN+U single point, 12 runs (spin-polarised): from 26 s (32 atoms, 32 k-points) to 20 min (80 atoms, 45 k-points, cell with vacuum) on 16 vCPUs (AMD EPYC), summing to 38 min.", "r²SCAN+U single point, 2 runs (spin-polarised): 51 s (32 atoms, 4 k-points, cell with vacuum) and 59 s (16 atoms, 56 k-points) on 4 vCPUs (AMD EPYC).", "r²SCAN+U single point with band energies, 4 runs (spin-polarised, cell with vacuum): from 69 s (48 atoms, 16 k-points, bands at 10 k-points) to 12 min (160 atoms, 4 k-points, bands at 14 k-points) on 16 vCPUs (AMD EPYC), summing to 24 min.", "r²SCAN+U single point with band energies, 2 runs (16 atoms, bands at 1 k-point, spin-polarised): 22 s (3×3×3 k-mesh) and 24 s (32 k-points) on 4 vCPUs (AMD EPYC).", "HSE06 single point with band energies (16 atoms, 3×3×3 k-mesh, bands at 4 k-points, spin-polarised): 47 s on 16 vCPUs (AMD EPYC).", "HSE06 single point, 4 runs (spin-polarised, cell with vacuum): from 60 s (32 atoms, 4 k-points) to 2.5 min (64 atoms, 2 k-points) on 16 vCPUs (AMD EPYC), summing to 7.7 min.", "Together these used 30 vCPU-hours and 6 s of an H100.", "These runs were for 5 cuts of its faces together."]}}